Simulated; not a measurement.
{"formula": "Ba3TaO6", "space_group": "C2/m", "property": "orbital make-up of the electronic states", "method": {"name": "r²SCAN, with Löwdin's projections of the states", "program": "our DFT code", "known_error": "In our tests on 61 crystals, our DFT code and VASP agreed within 0.05 eV on a centre and 1 point on a share nine times in ten, but another choice of orbitals often changes a share by 10 to 60% of itself, and typically moves a centre by 0.1 eV, or by 0.3 for an early metal's d and 0.7 for a metal's p."}, "notes": ["Our DFT code projects the states on free atoms' orbitals, made orthogonal by Löwdin's method, and our own script averages over energy, so counts and shares are approximate.", "A shell's centre is the mean energy of the middle 80% of its filled states, over all its element's atoms, and its marks are the means around their 10% and 90% points. Its count includes its share of the bonds, so a formally empty shell has one too.", "What a shell has below the lowest energy that is counted, as in the 2s bands of N, O and F, is left out, so its count can be short.", "Energies are from the Fermi level, and states are counted down to −12 eV, or −17 for Ba 5p. A shell may have gaps between its marks, so its centre is a mean and needn't be a level. Weight in a distant band can pull a mark far out, and the centre too.", "Densities of states are of both spins, and are converged to about 5%, except beside narrow peaks and in dips. Those at the Fermi level are averaged over about 0.1 eV, so beside a steep edge they take in its tail.", "The rest of the states lies in shells that aren't named, such as most elements' outer s, or in no orbital, as between the atoms. Most metals' empty p shells aren't projected on, so their neighbours' counts and shares take in part of that weight.", "The empty d shell of Ba is projected on for the shares, and not for the counts.", "The d shell of Ba is wide enough to take in part of the neighbours' states, so its weight at the Fermi level can be too high.", "These states are calculated without spin–orbit coupling, which would split Ba 5p and Ta 5d.", "The remaining notes are on the crystal's structure and ground state.", "Without a U, r²SCAN can turn an insulating oxide or halide with moments into a metal.", "r²SCAN can give a metal moments that are too large, or that the real one lacks, and can choose the wrong order."], "caution": "The crystal's structure or ground state is in some doubt; see the notes after the results.", "structure": {"cell": {"a": 10.619, "b": 6.17, "c": 6.361, "beta": 122.88}, "sites": [["Ba", "2a", 0, 0, 0], ["Ba", "4i", 0.2412, 0, 0.7218], ["Ta", "2d", 0, 0.5, 0.5], ["O", "4i", 0.2928, 0, 0.1888], ["O", "8j", 0.064, 0.2738, 0.3538]], "relaxed_in": "r²SCAN", "starting_structure": "a calculated one from the Alexandria database"}, "values": {"filled_shells": {"Ba 5p": {"electrons_per_atom": 5.9, "centre_eV": -10.6, "lower_mark_eV": -11.0, "upper_mark_eV": -9.5}, "Ta 5d": {"electrons_per_atom": 2.4, "centre_eV": -2.96, "lower_mark_eV": -3.6, "upper_mark_eV": -2.6}, "O 2p": {"electrons_per_atom": 5.1, "centre_eV": -1.57, "lower_mark_eV": -3.2, "upper_mark_eV": -0.4}}, "states_at_the_fermi_level_per_eV_per_atom": 0.47, "mean_states_per_eV_per_atom_in_ranges_from_the_fermi_level": {"−1.5 to 0 eV": 1.15, "−0.3 to 0 eV": 0.74, "0 to 0.3 eV": 0.32, "0 to 1.5 eV": 0.068}, "shares_at_the_fermi_level_percent": {"O 2p": 93, "Ba 5d": 3, "the rest": 3}, "states_at_the_fermi_level_per_eV_per_atom_of_its_element": {"Ba 5d": 0.054, "Ta 5d": 0.009, "O 2p": 0.73}}, "ground_state": {"method": "r²SCAN", "program": "our DFT code", "energy_above_hull_meV_per_atom": 104, "magnetic_order": "ferromagnetic", "kind_of_order_is_decided_in_this_method": false}, "notes_on_the_results": {"notes": ["Within 1.5 eV of the Fermi level the density of states, per eV and atom and averaged over about 0.1 eV, is highest (1.75) at −0.70 eV. It stays above half of that from −1.23 to −0.23 eV. Within 1.5 eV of the Fermi level it is lowest (0.000) at the upper end of that range.", "The remaining notes are on the crystal's structure and ground state.", "The magnetic order is undecided, since the lowest states are too close to rank with confidence."]}, "run_times": {"this_property": ["Our DFT code, r²SCAN single point with density of states, 2 runs (10 atoms, 7×7×7 k-mesh, 2,028-point k-mesh for the density of states, spin-polarised): 81 to 83 s each on 16 vCPUs (AMD EPYC).", "Of these, the runs added for the analysis of the shells (methods run: r²SCAN) used 22 vCPU-minutes.", "Of these, the runs added for the analysis of the Fermi level (methods run: r²SCAN) used 22 vCPU-minutes.", "A calculation may also rest on runs that weren't added for it."]}}